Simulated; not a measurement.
{"material": "amorphous Ge₂₁Te₄₆S₂₅Se₈", "family": "selector and phase-change alloys", "design": {"base": "Te", "second": "Se", "second_percent": 8, "third": "Ge", "third_percent": 21, "fourth": "S", "fourth_percent": 25}, "nominal_atomic_percent": {"Ge": 21.0, "S": 25.0, "Se": 8.0, "Te": 46.0}, "method": "One cell of this glass, which learned potentials quenched from the melt and DFT then relaxed. One cell's values scatter about the glass's. The melts were cooled under a load, which was chosen to bring six trial glasses near their measured densities. So fast a quench leaves more disorder than a real glass has, and the composition may really crystallise or unmix. VASP then calculated the cells in r²SCAN+rVV10 at one k-point, without spin. A cell counts as relaxed if no force is over 0.15 eV/Å. A learned potential proposes how the ions follow a strain or a field, and directions in which it slides are pinned. That can leave one cell's modulus a fifth too high. The moduli are Voigt's averages, an upper bound. Neighbours are counted within 0.4 Å of the sum of their covalent radii but not across four-membered rings, and their means are over the atoms. The mean bond length averages each kind of bond's median. The formation energy is from the elements' crystals and molecules, whose runs had their own cutoff and k-meshes, with no correction. The electrons' responses are plain r²SCAN's. The spectrum is of independent electrons on a finer mesh, with the empty bands raised by HSE06's shift. Tauc's line is fitted where α is 100,000 to 400,000 per cm. The index is at 1550 nm, from that spectrum alone. The index leaves out the defects' absorption, below the Tauc gap or under 0.25 eV in r²SCAN. A nearly gapless cell's index can be a fifth from the others'.", "check_against_measurements": {"summary": "Against measurements on chalcogenide films and glasses, this method's mean error, and its root-mean-square error in a change, were: density 3% low and 4% (32 cases, and 1 with no value); Young's modulus 14% low and 20% (32 cases); index 7% high and 11% (18 cases); dielectric constant κ 4% high and 24% (8 cases, and 2 with no value); Tauc gap 22% low and 29% (27 cases). Over amorphous materials of all sorts, they were 1% high and 2% for 50 bond lengths, and 1% high and 13% for 53 coordination numbers. Between like materials the Tauc gap did no better than predicting no change. There were too few cases to judge dielectric constant κ. No formation energy or thermal conductivity was compared.", "properties": {"density": {"bar": "met", "least_change_taken_as_resolved": "10%"}, "Young's modulus": {"bar": "missed, with an error in a change of 20%, against a bar of 13% and 44% for predicting no change", "least_change_taken_as_resolved": "22%"}, "refractive index": {"bar": "missed, with an error in a change of 11%, against a bar of 3.5% and 22% for predicting no change", "least_change_taken_as_resolved": "13%"}, "mean bond length": {"bar": "missed, with an error in a change of 2.7% among films, against a bar of 2% and 22% for predicting no change", "least_change_taken_as_resolved": "4%"}, "mean coordination number": {"bar": "missed, with an error in a change of 13% (15% among films), against a bar of 10% and 69% for predicting no change", "least_change_taken_as_resolved": "17%"}}, "failed": {"Tauc gap, between like materials": "an error in a change of 29%, against a bar of 9% and 24% for predicting no change"}}, "atoms_in_the_cell": {"Ge": 21, "S": 25, "Se": 8, "Te": 46}, "density_g_per_cm3": 4.582, "youngs_modulus_gpa": 20.362, "mean_coordination": 2.44, "mean_bond_length_angstrom": 2.488, "formation_energy_ev_per_atom": -0.082, "bulk_modulus_gpa": 16.087, "shear_modulus_gpa": 7.898, "failures": [], "structure_from_the_learned_potential": {"cubic_cell_side_angstrom": 14.569, "positions_angstrom": {"Ge": [[6.22, 7.028, 3.678], [5.5, 6.016, 7.206], [13.95, 10.131, 13.587], [14.37, 2.997, 14.481], [11.302, 6.758, 2.157], [10.417, 0.736, 2.072], [9.782, 1.427, 7.14], [1.835, 4.493, 1.531], [7.563, 9.812, 4.908], [11.235, 1.687, 13.29], [11.609, 6.477, 10.24], [7.959, 1.896, 14.566], [7.103, 13.904, 2.281], [8.657, 12.572, 6.827], [6.846, 1.064, 5.219], [6.811, 10.361, 2.646], [5.173, 4.914, 1.01], [10.834, 7.788, 13.488], [0.118, 7.972, 1.608], [6.567, 2.816, 8.159], [12.01, 2.892, 9.766]], "S": [[0.867, 8.561, 14.129], [11.31, 14.529, 0.137], [9.86, 6.503, 0.457], [5.606, 12.264, 2.642], [13.249, 6.35, 1.147], [12.242, 3.544, 14.042], [5.23, 8.743, 2.604], [10.404, 13.908, 6.6], [11.832, 2.202, 7.609], [8.073, 7.634, 4.73], [9.422, 10.816, 5.616], [6.038, 1.104, 3.138], [7.412, 14.299, 0.109], [9.155, 2.224, 12.714], [8.443, 11.818, 8.895], [8.307, 1.484, 8.782], [4.725, 6.147, 5.086], [7.36, 4.861, 7.684], [0.265, 3.038, 2.128], [12.437, 6.817, 12.302], [9.148, 2.558, 1.743], [6.949, 5.452, 2.252], [5.344, 2.221, 6.354], [3.781, 3.667, 2.235], [1.318, 4.577, 13.912]], "Se": [[10.305, 4.453, 10.213], [12.127, 0.919, 11.204], [6.595, 13.398, 6.048], [11.752, 9.74, 14.539], [9.278, 13.464, 3.102], [8.842, 2.341, 5.188], [8.114, 10.239, 0.724], [0.372, 0.991, 13.387]], "Te": [[5.922, 3.261, 13.695], [12.191, 5.61, 5.968], [2.545, 11.902, 1.008], [4.04, 6.949, 14.358], [5.031, 6.584, 11.783], [5.452, 10.038, 6.435], [2.922, 1.427, 13.783], [7.298, 11.834, 11.93], [4.507, 11.213, 9.711], [12.179, 1.53, 3.824], [13.919, 9.163, 7.026], [1.781, 8.485, 10.608], [14.415, 3.881, 9.989], [3.41, 4.97, 8.461], [3.013, 10.717, 12.012], [10.18, 13.253, 10.027], [6.444, 14.471, 11.471], [2.137, 12.344, 5.432], [11.089, 9.07, 3.235], [14.539, 12.359, 0.214], [2.37, 10.057, 3.919], [6.363, 8.254, 8.26], [0.72, 2.978, 5.919], [14.01, 9.712, 3.412], [11.006, 11.515, 12.006], [7.621, 5.942, 12.323], [12.929, 13.524, 4.468], [5.891, 10.413, 13.799], [3.928, 13.435, 13.645], [1.914, 9.559, 8.042], [2.076, 6.754, 2.76], [10.96, 8.049, 6.362], [8.785, 8.491, 12.032], [1.59, 5.629, 6.506], [10.069, 8.244, 9.178], [13.944, 13.397, 7.956], [13.431, 10.262, 11.007], [4.484, 13.929, 9.56], [1.284, 1.19, 10.121], [13.774, 6.371, 8.819], [0.976, 14.126, 3.759], [10.637, 4.854, 3.764], [2.239, 1.375, 7.488], [12.297, 11.258, 8.019], [5.117, 2.622, 10.213], [0.462, 13.013, 10.509]]}}, "structure_relaxed_by_dft": {"cubic_cell_side_angstrom": 14.735, "positions_angstrom": {"Ge": [[6.328, 7.288, 3.613], [5.619, 6.136, 7.144], [14.05, 10.264, 13.66], [14.522, 3.106, 14.719], [11.488, 6.928, 2.174], [10.494, 0.802, 2.072], [9.961, 1.487, 7.326], [1.854, 4.686, 1.517], [7.704, 10.082, 4.945], [11.328, 1.723, 13.508], [11.823, 6.515, 10.397], [7.977, 1.931, 0.007], [7.161, 14.178, 2.358], [8.853, 12.774, 6.935], [7.054, 1.137, 5.361], [6.854, 10.639, 2.729], [5.22, 5.087, 0.925], [11.018, 7.871, 13.613], [0.138, 8.188, 1.624], [6.634, 2.867, 8.323], [12.193, 2.915, 10.003]], "S": [[0.876, 8.803, 14.315], [11.286, 14.678, 0.133], [10.035, 6.651, 0.48], [5.654, 12.539, 2.689], [13.476, 6.487, 1.268], [12.333, 3.551, 14.366], [5.232, 9.039, 2.697], [10.596, 14.126, 6.741], [12.047, 2.17, 7.854], [8.231, 7.901, 4.605], [9.59, 11.028, 5.681], [6.159, 1.202, 3.316], [7.179, 14.573, 0.161], [9.236, 2.235, 12.904], [8.626, 12.006, 9.014], [8.414, 1.547, 8.915], [4.913, 6.239, 5.002], [7.403, 4.954, 7.899], [0.301, 3.222, 2.191], [12.648, 6.87, 12.465], [9.17, 2.592, 1.763], [7.006, 5.745, 2.111], [5.505, 2.3, 6.443], [3.826, 3.828, 2.15], [1.264, 4.713, 14.078]], "Se": [[10.493, 4.494, 10.39], [12.269, 0.94, 11.441], [6.788, 13.63, 6.169], [11.902, 9.823, 14.653], [9.356, 13.697, 3.125], [9.054, 2.417, 5.347], [8.232, 10.389, 0.854], [0.382, 1.114, 13.643]], "Te": [[6.043, 3.425, 13.784], [12.153, 5.507, 5.939], [2.266, 12.443, 0.705], [4.064, 7.056, 14.373], [5.238, 6.57, 11.875], [5.694, 10.276, 6.608], [2.952, 1.525, 13.689], [7.482, 11.931, 12.18], [4.746, 11.046, 9.859], [12.325, 1.602, 3.744], [13.874, 9.045, 7.143], [1.548, 8.463, 10.617], [14.547, 3.958, 10.346], [3.439, 5.207, 8.301], [3.154, 10.312, 12.031], [10.261, 13.483, 10.215], [6.582, 14.51, 11.519], [1.715, 12.426, 6.08], [11.336, 9.275, 3.262], [14.353, 12.574, 0.085], [2.411, 10.162, 4.73], [6.675, 8.284, 8.194], [1.258, 2.55, 5.625], [14.125, 9.74, 3.578], [11.174, 11.719, 12.101], [7.781, 5.945, 12.564], [13.017, 13.749, 4.371], [6.144, 10.419, 14.024], [3.348, 13.568, 13.164], [1.918, 9.455, 7.946], [2.181, 6.976, 2.659], [11.027, 7.935, 6.568], [8.956, 8.518, 12.163], [1.533, 5.364, 6.4], [10.069, 8.123, 9.349], [13.886, 13.427, 8.325], [13.552, 10.303, 11.076], [4.581, 13.778, 9.691], [0.885, 0.954, 9.852], [13.963, 6.294, 8.884], [0.997, 14.065, 3.949], [10.647, 5.003, 3.682], [2.598, 1.446, 7.702], [12.316, 11.13, 8.175], [5.142, 2.425, 10.331], [0.733, 12.903, 10.521]]}}, "run_times": ["melt and quench on a learned NEP in LAMMPS, and an anneal on PET-MAD-S 1.6, 6 runs (100 atoms): 964 to 1,118 s each on 4 vCPUs (AMD EPYC).", "r²SCAN+rVV10 relaxation in VASP, 6 runs (100 atoms): 718 to 2,105 s each on 16 vCPUs (AMD EPYC, Intel Xeon).", "r²SCAN response to a field in VASP, with no result, 2 runs: 8,545 to 8,739 s each on 16 vCPUs (AMD EPYC).", "r²SCAN+rVV10 elastic constants in VASP, 6 runs (100 atoms): 1,000 to 1,912 s each on 16 vCPUs (AMD EPYC, Intel Xeon).", "HSE06 levels in VASP, 4 runs (100 atoms): 241 to 284 s each on 16 vCPUs (AMD EPYC).", "r²SCAN optical spectrum in VASP, 4 runs (100 atoms): 415 to 858 s each on 16 vCPUs (AMD EPYC, Intel Xeon).", "r²SCAN response to a field in VASP, 2 runs (100 atoms): 1,462 to 1,803 s each on 16 vCPUs (Intel Xeon).", "r²SCAN+rVV10 force constants in VASP, 2 runs (100 atoms): 677 to 791 s each on 16 vCPUs (AMD EPYC)."]}